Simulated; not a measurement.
{"formula": "Li2TiV2O6", "space_group": "P-1", "property": "refractive index and optical absorption", "method": {"name": "r²SCAN+U by independent particles, moved to HSE06's gap, without excitons, local fields, phonons or spin–orbit coupling", "program": "dft", "known_error": "We have no test on magnets, and in our tests on 54 other crystals with direct gaps over 1.2 eV, it missed the refractive index measured below the gap by 3% on average."}, "notes": ["In a magnet one shift for all transitions is crude, and those within an ion's own shell, which colour many such crystals, are missing.", "The onsets share the error of HSE06's gap. In our tests on seven magnetic oxides of Ti or V, HSE06's gap was 0.9 to 2.2 eV wider than the measured one.", "The remaining notes are on the crystal's structure and ground state.", "The crystal's structure is within 0.1 Å of space group C2/m.", "In our tests on oxides, the gap in r²SCAN with a U missed measured ones by 0.5 eV on average, and was about as often too wide as too narrow.", "r²SCAN+U can choose the wrong magnetic order, or give one to a crystal that really has none.", "With a U, an order of the d orbitals can distort a crystal far more than it really does."], "caution": "The crystal's structure or ground state is in some doubt; see the notes after the results.", "values": {"refractive_index_at_long_wavelengths": 2.14, "electronic_permittivity": 4.6, "refractive_index_at_589_nm": 2.26, "refractive_index_at_589_nm_by_polarisation": {"at 31° from b": 1.97, "at 18° from a": 2.27, "at 54° from c": 2.52}, "birefringence_at_long_wavelengths": 0.388, "birefringence_at_589_nm": 0.545, "abbe_number": null, "onset_of_direct_absorption_at_1_per_μm_eV": 2.66, "onset_above_band_gap_eV": 0.15, "onset_of_direct_absorption_at_10_per_μm_eV": 2.91, "direct_absorption_at_589_nm_per_μm": 0, "efficiency_of_an_ideal_solar_cell_0.5_μm_thick_by_direct_absorption_percent": 8.7}, "structure": {"cell": {"a": 2.955, "b": 5.967, "c": 6.512, "alpha": 102.8, "beta": 103.03, "gamma": 90.49}, "sites": [["Li", "2i", 0.3358, 0.1748, 0.6664], ["Ti", "1a", 0, 0, 0], ["V", "2i", 0.3315, 0.6494, 0.6762], ["O", "2i", 0.1642, 0.1024, 0.3161], ["O", "2i", 0.1766, 0.5852, 0.3566], ["O", "2i", 0.4976, 0.7833, 0.999]], "relaxed_in": "r²SCAN+U (U = 1.4 eV on Ti and 1 eV on V)", "starting_structure": "a calculated one from the Materials Project"}, "ground_state": {"method": "r²SCAN+U", "program": "dft", "energy_above_hull_meV_per_atom": 43, "magnetic_order": "antiferromagnetic"}, "notes_on_the_results": {"notes": ["Every transition is moved up by 1.23 eV, which makes the least direct gap 2.64 eV, as in HSE06. The band gap in HSE06 is 2.51 eV, and without phonons nothing is absorbed between the two.", "The transition across r²SCAN+U's least direct gap is weak: its Kane energy 2|p|²/m is 0.04 eV, as a mean over polarisations. No transition at that point up to 3.0 eV higher has a mean Kane energy of 1 eV.", "Some polarisation reaches 1 per μm at 2.64 eV, and at 2.90 eV all of them do, a spread of 0.26 eV. The first polarisation lies at 40° from a and the last at 26° from b, 85° apart.", "Up to 10 eV, the mean ε₂, smoothed by 0.1 eV, has peaks of 2.9 at 3.1 eV, 0.61 at 4.5 eV, 3.8 at 6.1 eV and 8.1 at 8.8 eV.", "The mean index rises by 0.1666 from 656 to 486 nm, for an Abbe number of 7.6, which doesn't count, since the crystal absorbs at or near those wavelengths.", "Sunlight (AM1.5G) offers 6.0 mA/cm² above the band gap of 2.51 eV, of which a film 500 nm thick on a mirror, with no reflection at its front, absorbs 4.3 by direct transitions. With only the radiative loss of a perfect absorber with that gap, a film's efficiency would be 8.7%.", "The remaining notes are on the crystal's structure and ground state.", "The crystal's relaxation began in space group C2/m with 11 atoms in the primitive cell, and didn't keep that symmetry.", "Learned potentials relaxed some other structures of this formula and put them higher, and DFT didn't calculate them, so one may still be lower."]}, "run_times": {"this_property": ["HSE06 single point with band energies (22 atoms, 36 k-points, bands at 7 k-points, spin-polarised): 75 s on 16 vCPUs (AMD EPYC).", "r²SCAN+U single point with independent-particle optics (22 atoms, 180 k-points, 90-point k-mesh for the optics, 164 bands, k·p interpolation between the k-points, spin-polarised): 2.8 min on 16 vCPUs (Intel Xeon).", "r²SCAN+U single point with independent-particle optics (22 atoms, 180 k-points, 1 k-point for the optics, 57 empty bands, spin-polarised): 78 s on 16 vCPUs (Intel Xeon).", "Together these used 85 vCPU-minutes."]}}